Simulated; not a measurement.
{"formula": "As2TeSe2", "space_group": "R-3m", "property": "dielectric response", "method": {"name": "r²SCAN perturbation theory for the field, and r²SCAN+rVV10 finite displacements for the vibrations, at 0 K", "program": "dft", "known_error": "In our tests against measurements, in r²SCAN, electronic permittivities of main-group and closed-shell compounds were typically 4% too high (65 crystals)."}, "notes": ["In our tests on crystals that have gaps under 1.5 eV and no Pb or Bi, the electronic permittivity was up to 40% off.", "The indices and the reflectance, at normal incidence, hold well below the gap and above the vibrations, and the polarisability is by Clausius and Mossotti's relation. A single permittivity is a mean over directions, and the single index and the reflectance follow from the mean electronic permittivity. The principal indices are listed lowest first, and the birefringence is their spread.", "Tensors have x along a and y in the plane of a and b, and a Born tensor is that of the atom at its site's listed position, with a row for each direction of the field.", "The listed frequencies are harmonic, at Γ and transverse, with each degenerate set given once, and a negative one is imaginary. Stability away from Γ wasn't calculated.", "The values leave out spin–orbit coupling."], "caution": "Some of these results are doubtful; see the notes after them.", "values": {"static_permittivity": null, "electronic_permittivity": 39.0, "ionic_permittivity": null, "refractive_index": 6.24, "principal_refractive_indices": [4.82, 6.845, 6.845], "birefringence": 2.025, "reflectance_below_the_gap": 0.524, "electronic_polarisability_Å3_per_formula_unit": 27.3, "static_permittivity_tensor": null, "electronic_permittivity_tensor": [[46.9, 0, 0], [0, 46.9, 0], [0, 0, 23.2]], "born_charges_e": [{"site": "As", "mean": 7.65, "tensor": [[10.2, 0, 0], [0, 10.2, 0], [0, 0, 2.55]]}, {"site": "Te", "mean": -5.14, "tensor": [[-5.76, 0, 0], [0, -5.76, 0], [0, 0, -3.9]]}, {"site": "Se", "mean": -5.08, "tensor": [[-7.33, 0, 0], [0, -7.33, 0], [0, 0, -0.6]]}], "infrared_active_frequencies_cm-1": [-82, 121, 132, 205], "permittivity_that_each_adds": null, "other_optical_frequencies_cm-1": [68, 98, 143, 232], "highest_polar_longitudinal_frequency_cm-1": 213}, "structure": {"cell": {"a": 3.872, "c": 28.462}, "sites": [["As", "6c", 0, 0, 0.4009], ["Te", "3a", 0, 0, 0], ["Se", "6c", 0, 0, 0.2161]], "relaxed_in": "r²SCAN+rVV10", "starting_structure": "a calculated one from the Alexandria database"}, "ground_state": {"method": "r²SCAN+rVV10", "program": "dft", "energy_above_hull_meV_per_atom": 72, "magnetic_order": "none"}, "notes_on_the_results": {"notes": ["The least direct gap is only 0.34 eV in r²SCAN+rVV10, whose gaps are usually too narrow, so the electronic permittivity and the figures that grow with it may be too large. In our tests r²SCAN's ε∞ was 7% above measurement in GaAs, but 29% in Cu₂O, whose band edge has d states.", "The static permittivity is too unsure to count as a result. A vibration at Γ is imaginary, at 82i cm⁻¹, so in r²SCAN+rVV10 the crystal would distort, unless zero-point motion or heat holds it. The ions' response holds only at a minimum. Moving the atoms along the vibration at 82i cm⁻¹ would lower the space group to Cm or C2, or further, depending on how its components are combined. From the electrons and the real vibrations alone, the static permittivity would be 47.0 in the plane of a and b and 27.7 along c, with a mean of 40.6. That leaves out a polar vibration that came out imaginary or at zero, so a real crystal's value may be far higher for a field along that vibration's dipole.", "The lowest optical vibration's kinetic energy is 64% As and 29% Se, and the highest one's 63% As and 37% Se.", "The structure's symmetry forbids piezoelectricity.", "The remaining notes are on the crystal's structure and ground state.", "Another structure of this formula, one built by analogy with a form of Sb₂TeSe₂, in space group R3m, lies 51 meV per atom below the crystal.", "In r²SCAN+rVV10, a gap as narrow as this crystal's is often half the real one, or less."]}, "run_times": {"this_property": ["r²SCAN+rVV10 finite-difference Γ-point phonons with their ground state (5 atoms, 432 k-points): 38 s on 16 vCPUs (Intel Xeon).", "r²SCAN DFPT permittivity and Born charges with their ground state (5 atoms, 432 k-points, 1,024-point k-mesh for the density and further k-points of its own for the field's response): 55 s on 16 vCPUs (AMD EPYC).", "Together these used 25 vCPU-minutes."]}}